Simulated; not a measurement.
{"formula": "Ni2Rh3Pt4", "space_group": "C2/m", "property": "Bader charges", "method": {"name": "r²SCAN, with Bader's analysis of the density", "program": "our DFT code", "known_error": "In our tests on over 100 crystals, our DFT code's and VASP's mean charges of an element differed by 0.01 e in the median, and by about 0.3 e at most, in perchlorates, where our DFT code's match a calculation with all the electrons."}, "notes": ["Sites are numbered by element in the order of the structure's list, and are given only where an element's atoms differ by 0.05 e or more.", "A Bader charge is not an oxidation state: in a salt it's usually smaller, and in an alloy it also counts how the atoms share the space.", "Our own script averages the atoms' charges, and gives any maximum of the density on a bond between two like atoms of a non-metal or metalloid to those atoms.", "Electrons between the atoms, as in an electride, count as an atom's unless the density has a maximum there.", "The values leave out spin–orbit coupling.", "The remaining notes are on the crystal's structure and ground state.", "The magnetic orders were compared without spin–orbit coupling, which is strong on Rh, and can change which is lowest.", "r²SCAN can give a metal moments that are too large, or that the real one lacks, and can choose the wrong order."], "structure": {"cell": {"a": 8.559, "b": 3.803, "c": 8.109, "beta": 108.16}, "sites": [["Ni", "4i", 0.3342, 0, 0.7766], ["Rh", "2a", 0, 0, 0], ["Rh", "4i", 0.331, 0, 0.448], ["Pt", "4i", 0.0005, 0, 0.3299], ["Pt", "4i", 0.3308, 0, 0.112]], "relaxed_in": "r²SCAN", "starting_structure": "a calculated one from the Alexandria database"}, "values": {"mean_charges_e": {"Ni": 0.42, "Rh": 0.12, "Pt": -0.3}, "charges_of_unlike_sites_e": {"Rh1": 0.15, "Rh2": 0.1}, "mean_basin_volumes_Å3": {"Ni": 10.1, "Rh": 13.8, "Pt": 16.0}}, "ground_state": {"method": "r²SCAN", "program": "our DFT code", "energy_above_hull_meV_per_atom": 30, "magnetic_order": "ferromagnetic"}, "run_times": {"this_property": ["Our DFT code, r²SCAN single point with Bader charges (9 atoms, 882 k-points, spin-polarised): 73 s on 16 vCPUs (AMD EPYC)."]}}